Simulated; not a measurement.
{"formula": "Y2RhSi2", "space_group": "C2/m", "property": "plasma frequency and Fermi velocity", "method": {"name": "r²SCAN", "program": "The DFT code and BoltzTraP2 26.3.1", "known_error": "In our tests on 28 metals, its plasma frequencies missed the measured ones by 13% in the median and were mostly too high, most of all in the magnets Fe and FeSn, at 1.7 and 2.6 times the measured."}, "notes": ["BoltzTraP2 interpolated the bands from 850 irreducible k-points. The sums over the Fermi surface are at 300 K, without spin–orbit coupling. The plasma frequency is Drude's, unscreened. All electrons are taken to have one mean free path λ, which isn't calculated. Correlations that make electrons heavier are left out.", "These are the figures of the magnetic order that is given, and can change much with that order.", "The remaining notes are on the crystal's structure and ground state.", "r²SCAN can give a metal moments that are too large, or that the real one lacks, and can choose the wrong order."], "values": {"plasma_frequency_eV": 2.36, "rms_fermi_velocity_1e5_m_per_s": 3.27, "resistivity_times_mean_free_path_1e-16_ohm_m2": 30.9, "lowest_plasma_frequency_eV": 1.95, "highest_plasma_frequency_eV": 2.66, "resistivity_times_mean_free_path_along_best_axis_1e-16_ohm_m2": 23.2, "resistivity_times_mean_free_path_along_worst_axis_1e-16_ohm_m2": 43.9, "spin_polarisation_of_current_percent": 38}, "structure": {"cell": {"a": 10.628, "b": 4.199, "c": 10.064, "beta": 119.04}, "sites": [["Y", "4i", 0.0031, 0, 0.1776], ["Y", "4i", 0.1861, 0, 0.6043], ["Rh", "4i", 0.2714, 0, 0.1205], ["Si", "4i", 0.3576, 0, 0.9352], ["Si", "4i", 0.4943, 0, 0.6231]], "relaxed_in": "r²SCAN", "starting_structure": "a calculated one from the Materials Project"}, "ground_state": {"method": "r²SCAN", "program": "dft", "energy_above_hull_meV_per_atom": 0, "magnetic_order": "ferromagnetic"}, "notes_on_the_results": {"notes": ["The plasma frequency is 2.66 eV along b, 2.42 at 2° from the normal to the bc plane and 1.95 at 2° from c, with a root mean square of 2.36.", "The resistivity times λ is 23.2 × 10⁻¹⁶ Ω m² along b, 32.2 at 11° from the normal to the bc plane and 43.9 at 11° from c, with a harmonic mean of 30.9.", "The mean plasma frequency is 1.96 eV for the majority spin and 1.31 eV for the minority spin, which add in squares. In these sums the two spins have 0.25 and 0.14 states per eV and atom, with root-mean-square velocities of 3.39 and 3.06 × 10⁵ m/s. With one relaxation time, the current's spin polarisation is 38%, in favour of the majority spin."]}, "run_times": {"this_property": ["r²SCAN single point with band energies, 5 runs (10 atoms, 576 k-points, spin-polarised): from 32 s (bands at 320 k-points) to 1.8 min (bands at 352 k-points) on 16 vCPUs, summing to 5.1 min.", "BoltzTraP2, band interpolation and Boltzmann transport, 3 runs (10 atoms): from 2 s (12 bands, 124 irreducible k-points) to 4 s (12 bands, 850 irreducible k-points) on 4 vCPUs (AMD EPYC), summing to 9 s.", "Together these used 82 vCPU-minutes."]}}